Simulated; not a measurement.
{"formula": "La2Pd4Ge3Sb", "space_group": "P-4m2", "property": "orbital make-up of the electronic states", "method": {"name": "r²SCAN, with Löwdin's projections of the states", "program": "our DFT code", "known_error": "In our tests on 61 crystals, our DFT code and VASP agreed within 0.05 eV on a centre and 1 point on a share nine times in ten, but another choice of orbitals often changes a share by 10 to 60% of itself, and typically moves a centre by 0.1 eV, or by 0.3 for an early metal's d and 0.7 for a metal's p."}, "notes": ["Our DFT code projects the states on free atoms' orbitals, made orthogonal by Löwdin's method, and our own script averages over energy, so counts and shares are approximate.", "A shell's centre is the mean energy of the middle 80% of its filled states, over all its element's atoms, and its marks are the means around their 10% and 90% points. Its count includes its share of the bonds, so a formally empty shell has one too.", "Energies are from the Fermi level, and states are counted down to −12 eV, or −17 for La 5d, Ge 4s, Ge 4p, Sb 5s and Sb 5p. A shell may have gaps between its marks, so its centre is a mean and needn't be a level. Weight in a distant band can pull a mark far out, and the centre too.", "Densities of states are of both spins, and are converged to about 5%, except beside narrow peaks and in dips. Those at the Fermi level are averaged over about 0.1 eV, so beside a steep edge they take in its tail.", "The rest of the states lies in shells that aren't named, such as most elements' outer s, or in no orbital, as between the atoms. Most metals' empty p shells aren't projected on, so their neighbours' counts and shares take in part of that weight.", "The d shell of La is wide enough to take in part of the neighbours' states, so its weight in the filled states and at the Fermi level can be too high.", "The f shell of La is empty in the free atom, so its count is mixed in from other states, and its weight in the filled states and at the Fermi level depends much on the projection.", "These states are calculated without spin–orbit coupling, which would split Sb 5p."], "values": {"filled_shells": {"La 5d": {"electrons_per_atom": 2.1, "centre_eV": -2.47, "lower_mark_eV": -7.5, "upper_mark_eV": -0.3}, "La 4f": {"electrons_per_atom": 0.2, "centre_eV": -1.95, "lower_mark_eV": -5.1, "upper_mark_eV": -0.2}, "Pd 4d": {"electrons_per_atom": 9.2, "centre_eV": -3.55, "lower_mark_eV": -5.0, "upper_mark_eV": -1.9}, "Ge 4s": {"electrons_per_atom": 1.4, "centre_eV": -8.69, "lower_mark_eV": -10.0, "upper_mark_eV": -2.7}, "Ge 4p": {"electrons_per_atom": 2.8, "centre_eV": -3.07, "lower_mark_eV": -5.3, "upper_mark_eV": -0.5}, "Sb 5s": {"electrons_per_atom": 1.5, "centre_eV": -9.98, "lower_mark_eV": -11.6, "upper_mark_eV": -3.3}, "Sb 5p": {"electrons_per_atom": 3.3, "centre_eV": -3.79, "lower_mark_eV": -6.8, "upper_mark_eV": -0.9}}, "states_at_the_fermi_level_per_eV_per_atom": 0.58, "mean_states_per_eV_per_atom_in_ranges_from_the_fermi_level": {"−1.5 to 0 eV": 0.54, "−0.3 to 0 eV": 0.56, "0 to 0.3 eV": 0.51, "0 to 1.5 eV": 0.4}, "shares_at_the_fermi_level_percent": {"Ge 4p": 28, "La 5d": 27, "Pd 4d": 23, "Sb 5p": 7, "Ge 4s": 4, "La 4f": 4, "Sb 5s": 1, "the rest": 6}, "states_at_the_fermi_level_per_eV_per_atom_of_its_element": {"La 5d": 0.79, "La 4f": 0.11, "Pd 4d": 0.33, "Ge 4s": 0.076, "Ge 4p": 0.55, "Sb 5s": 0.076, "Sb 5p": 0.39}}, "structure": {"cell": {"a": 4.436, "c": 10.359}, "sites": [["La", "2g", 0, 0.5, 0.2402], ["Pd", "1a", 0, 0, 0], ["Pd", "1b", 0.5, 0.5, 0], ["Pd", "2g", 0, 0.5, 0.6383], ["Ge", "1c", 0.5, 0.5, 0.5], ["Ge", "2g", 0, 0.5, 0.8776], ["Sb", "1d", 0, 0, 0.5]], "relaxed_in": "r²SCAN", "starting_structure": "a calculated one from the Alexandria database"}, "ground_state": {"method": "r²SCAN", "program": "our DFT code", "energy_above_hull_meV_per_atom": 51, "magnetic_order": "none"}, "notes_on_the_results": {"notes": ["Within 1.5 eV of the Fermi level the density of states, per eV and atom and averaged over about 0.1 eV, is highest (0.64) at −0.75 eV. Within 1.5 eV of the Fermi level it is lowest (0.29) at +1.10 eV."]}, "run_times": {"this_property": ["Our DFT code, r²SCAN single point with density of states (10 atoms, 256 k-points, 1,575-point k-mesh for the density of states): 33 s on 16 vCPUs (AMD EPYC)."]}}